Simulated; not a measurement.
{"material": "amorphous SiO₂/largely crystalline HfO₂ with an oxide layer of 50% Lu and 50% Nb", "family": "dipole layers between amorphous silica and largely crystalline hafnia", "design": {"dopant": "Nb", "codopant": "Lu", "share": 50}, "added_cations_1e14_per_cm2": {"Lu": 3.63, "Nb": 3.63}, "method": "Learned potentials made this structure. NEP89 quenched the two films, and PET-MAD relaxed them, and then, with every mass set to 25 u, melted the middle of the stack at 5000 K, held it at 3200 K for 4.5 ps, cooled it to 1400 K in 9 ps and then to 100 K, and relaxed it. r²SCAN at 500 eV (PAW, Γ point, dipole correction) then relaxed it for up to 12 steps, towards 0.12 eV/Å. Atoms tagged 0 stayed where the potentials put them, and those tagged 2 moved as one body. The undoped stacks' and crystalline oxides' values were calculated beforehand in the DFT code, with the same PAW files. A threshold shift is the vacuum step of a blank, which is the same stack with a layer of HfO₂, less this stack's.", "check_against_measurements": "This method missed its check: for six elements, differences between mean shifts were 0.32 V off, where 0.25 was allowed and predicting no change gives 0.44. That supports a large change's direction, and not its size. The other quantities are unchecked. No measured shift was compared for Lu. No measured shift was compared for Nb.", "limits": "There is no silicon channel, gate metal or fixed charge, and the layer was put at the interface by hand. The potentials have no explicit long-range electrostatics. PET-MAD's energies favour large dipoles more than r²SCAN's do, so it probably exaggerates differences between layers. The slab's free faces can set its gap. The melt's height is fixed by an assumed volume for each oxide, which the added thickness mostly repeats.", "note": "This is one small glass. Its step scatters from glass to glass by 0.6 to 1.2 V, depending on the layer, so only the mean of many is a prediction. A state's shares are as the DFT code divides it among the atoms, and another division would give other shares.", "zero_of_the_shifts": "The blank only adds HfO₂ to HfO₂, which should shift nothing, yet its vacuum step lies 0.26 ± 0.05 V from that of the stack with no layer, for an unknown cause. So the zero of these shifts is unsure by about that much, and those from the blank were mostly more negative than the measured ones.", "threshold_shift_of_all_cells_V": {"mean": 0.104, "standard_error": 0.074, "cells": 128, "mean_from_the_stack_with_no_layer": 0.369}, "r2SCAN": {"vacuum_step_hafnia_less_silica_eV": -1.686, "slab_gap_eV": 3.482, "highest_filled_state_shares": {"O": 0.92, "Si": 0.02, "Hf": 0.01, "Nb": 0.0, "Lu": 0.05}, "lowest_empty_state_shares": {"O": 0.33, "Si": 0.0, "Hf": 0.06, "Nb": 0.6, "Lu": 0.01}, "threshold_shift_V": 0.046, "largest_force_left_eV_per_angstrom": 0.099, "dopants": {"Lu": {"effective_coordination_number": 5.34, "oxygen_bond_angstrom": 2.216, "share_of_its_oxygens_on_Si": 0.29, "share_of_its_oxygens_on_Hf": 0.47}, "Nb": {"effective_coordination_number": 4.46, "oxygen_bond_angstrom": 1.921, "share_of_its_oxygens_on_Si": 0.0, "share_of_its_oxygens_on_Hf": 0.67}}, "Si_O_Si_bridges": 45, "oxygens_on_one_Si": 6, "O_O_bonds": 0}, "HSE06_on_that_structure": {"vacuum_step_hafnia_less_silica_eV": -1.787, "slab_gap_eV": 4.638}, "structure_from_the_learned_potentials": {"cell_angstrom": [10.5, 10.5, 29.0], "elements": "O O Si O Si O Si O O O O Si O Si O O Si O O O O O O Si O O O O Si O O O Si Si Si O O Si O O Si O Si O O Si Si O O Si O Si Si O Si Si O O O O O O O O O O O Si O O Si Si O O Hf Hf O O O Hf Hf O O O O Hf Hf O Hf O Hf Hf O O O O O O O Hf Hf O O O O O O O O O Hf Hf O O O Hf Hf O O Hf O Hf O O O O Hf O Hf Hf O Hf Hf O O O O O Hf O Hf O O O Nb Nb O Lu Nb O O O O O Nb O O O Lu Lu O Lu O O O O O O", "tags": "000011001110110101010000001100001000010110110011101011110100011001001010111221221112122122212111212211112111122112121222212221112221122212121221111111111111111111111111", "positions_angstrom": [[2.664, 7.051, 7.395], [5.564, 3.476, 7.866], [6.219, 0.589, 6.896], [2.446, 10.055, 8.806], [4.357, 3.892, 11.629], [4.655, 10.356, 12.597], [6.163, 3.412, 6.366], [1.375, 8.033, 5.362], [8.015, 10.339, 10.118], [5.428, 7.918, 11.912], [0.329, 6.975, 12.211], [8.824, 4.387, 7.184], [6.756, 6.585, 10.046], [5.422, 1.094, 11.954], [7.292, 1.156, 8.008], [0.942, 5.416, 10.225], [5.41, 6.345, 5.872], [4.15, 6.903, 9.831], [6.736, 7.254, 5.563], [0.076, 10.096, 10.103], [0.376, 8.959, 7.614], [8.032, 5.595, 7.864], [9.531, 3.603, 8.424], [0.558, 3.048, 8.446], [3.46, 4.846, 8.445], [6.916, 9.828, 6.162], [4.8, 2.551, 12.446], [5.64, 0.935, 10.314], [0.179, 8.973, 6.015], [4.008, 6.889, 5.178], [3.392, 2.081, 8.467], [5.607, 4.732, 5.549], [1.255, 4.109, 11.125], [7.649, 8.38, 6.354], [3.836, 6.4, 8.322], [9.908, 4.815, 6.043], [5.872, 1.86, 5.899], [9.294, 10.137, 11.096], [5.21, 6.528, 7.471], [1.294, 7.911, 9.864], [8.125, 2.075, 11.937], [7.77, 8.082, 7.964], [5.367, 6.667, 10.901], [9.325, 6.957, 9.858], [9.162, 8.438, 5.716], [3.307, 0.58, 7.844], [7.966, 6.804, 8.965], [9.464, 1.086, 11.975], [2.311, 9.602, 16.32], [0.934, 4.253, 5.938], [2.773, 4.088, 11.7], [4.21, 3.451, 8.73], [7.134, 1.099, 9.63], [6.941, 1.117, 12.521], [1.036, 9.287, 9.064], [4.751, 8.799, 13.18], [0.987, 2.714, 5.316], [4.83, 3.49, 10.174], [1.383, 4.032, 7.467], [1.86, 5.415, 5.305], [4.829, 0.07, 7.592], [1.056, 2.929, 9.994], [7.781, 2.427, 10.398], [2.594, 0.757, 6.389], [7.766, 3.491, 6.384], [8.412, 3.071, 13.146], [0.278, 0.039, 5.509], [2.464, 6.873, 5.775], [5.124, 5.324, 11.879], [0.528, 1.597, 7.698], [0.3, 6.858, 10.584], [1.073, 1.298, 6.168], [0.571, 7.322, 17.231], [5.782, 2.746, 15.267], [6.58, 1.711, 19.554], [2.5, 8.76, 23.401], [1.03, 8.763, 22.007], [7.64, 6.81, 20.014], [9.001, 8.771, 21.8], [2.502, 1.758, 23.4], [8.156, 4.871, 19.882], [8.554, 2.411, 18.722], [9.468, 4.825, 15.511], [1.355, 0.011, 23.822], [5.836, 5.656, 18.171], [2.501, 5.256, 23.398], [10.418, 3.509, 22.285], [2.438, 3.115, 19.808], [7.755, 5.262, 23.385], [3.799, 7.009, 23.771], [5.164, 7.01, 22.295], [2.745, 1.162, 19.848], [3.798, 0.009, 23.776], [4.821, 0.623, 19.924], [0.342, 4.124, 12.453], [0.421, 2.5, 15.498], [9.001, 1.76, 21.803], [0.246, 6.771, 20.194], [1.033, 5.259, 22.002], [5.162, 0.01, 22.298], [1.415, 4.83, 19.703], [0.627, 0.016, 14.747], [10.168, 3.938, 20.138], [2.387, 6.421, 18.802], [3.747, 8.764, 21.815], [0.253, 1.367, 17.635], [9.67, 7.565, 14.838], [3.089, 1.204, 17.78], [2.66, 9.413, 19.077], [6.277, 8.762, 22.002], [5.165, 3.509, 22.295], [9.784, 3.31, 17.156], [6.64, 3.566, 20.259], [6.279, 1.758, 22.008], [0.7, 0.315, 20.14], [10.42, 7.011, 22.284], [3.971, 9.535, 17.558], [9.052, 7.014, 23.753], [6.608, 0.008, 23.82], [7.754, 8.762, 23.387], [9.005, 5.262, 21.8], [2.347, 5.864, 16.808], [1.354, 3.51, 23.822], [9.05, 0.013, 23.763], [3.751, 1.757, 21.814], [3.026, 1.829, 15.314], [1.025, 8.144, 19.034], [3.955, 7.431, 16.726], [7.756, 1.759, 23.391], [10.416, 0.013, 22.288], [3.799, 3.506, 23.771], [7.623, 8.609, 19.258], [9.526, 0.624, 19.098], [6.279, 5.262, 22.001], [6.61, 3.514, 23.816], [1.357, 7.008, 23.816], [3.676, 4.297, 16.638], [9.049, 3.512, 23.756], [9.25, 6.621, 16.599], [3.751, 5.256, 21.814], [10.287, 5.656, 13.643], [1.033, 1.762, 22.006], [6.61, 7.012, 23.814], [7.715, 0.055, 20.076], [5.888, 6.958, 17.049], [1.57, 1.0, 16.127], [6.959, 6.157, 15.647], [7.868, 7.988, 13.628], [4.392, 2.585, 16.493], [7.764, 0.175, 17.612], [7.8, 7.758, 17.377], [1.01, 4.477, 17.67], [1.504, 6.191, 14.992], [8.822, 5.045, 17.968], [6.99, 0.88, 16.129], [9.638, 9.062, 18.839], [3.251, 8.418, 13.592], [5.913, 8.578, 14.279], [1.488, 8.42, 14.652], [9.549, 1.408, 14.271], [8.981, 9.034, 12.187], [7.462, 4.307, 14.658], [7.975, 0.012, 14.855], [5.188, 0.234, 16.336], [5.729, 2.296, 17.845], [5.686, 8.606, 18.348], [8.285, 2.467, 15.908], [8.324, 5.856, 13.285]]}, "structure_after_r2SCAN": {"cell_angstrom": [10.5, 10.5, 29.0], "elements": "O O Si O Si O Si O O O O Si O Si O O Si O O O O O O Si O O O O Si O O O Si Si Si O O Si O O Si O Si O O Si Si O O Si O Si Si O Si Si O O O O O O O O O O O Si O O Si Si O O Hf Hf O O O Hf Hf O O O O Hf Hf O Hf O Hf Hf O O O O O O O Hf Hf O O O O O O O O O Hf Hf O O O Hf Hf O O Hf O Hf O O O O Hf O Hf Hf O Hf Hf O O O O O Hf O Hf O O O Nb Nb O Lu Nb O O O O O Nb O O O Lu Lu O Lu O O O O O O", "tags": "000011001110110101010000001100001000010110110011101011110100011001001010111221221112122122212111212211112111122112121222212221112221122212121221111111111111111111111111", "positions_angstrom": [[2.664, 7.051, 7.395], [5.564, 3.476, 7.866], [6.219, 0.589, 6.896], [2.446, 10.055, 8.806], [4.392, 3.939, 11.598], [4.702, 10.398, 12.58], [6.163, 3.412, 6.366], [1.375, 8.033, 5.362], [8.039, 10.371, 10.108], [5.483, 7.948, 11.906], [0.528, 7.034, 12.063], [8.824, 4.387, 7.184], [6.778, 6.601, 10.04], [5.433, 1.153, 11.933], [7.292, 1.156, 8.008], [0.878, 5.354, 10.16], [5.41, 6.345, 5.872], [4.167, 6.914, 9.828], [6.736, 7.254, 5.563], [0.128, 10.104, 10.079], [0.376, 8.959, 7.614], [8.032, 5.595, 7.864], [9.531, 3.603, 8.424], [0.558, 3.048, 8.446], [3.46, 4.846, 8.445], [6.916, 9.828, 6.162], [4.764, 2.584, 12.415], [5.645, 0.956, 10.301], [0.179, 8.973, 6.015], [4.008, 6.889, 5.178], [3.392, 2.081, 8.467], [5.607, 4.732, 5.549], [1.283, 4.096, 11.088], [7.649, 8.38, 6.354], [3.836, 6.4, 8.322], [9.908, 4.815, 6.043], [5.872, 1.86, 5.899], [9.342, 10.182, 11.051], [5.21, 6.528, 7.471], [1.342, 7.867, 9.744], [8.137, 2.114, 11.902], [7.77, 8.082, 7.964], [5.394, 6.701, 10.893], [9.346, 6.973, 9.817], [9.162, 8.438, 5.716], [3.307, 0.58, 7.844], [7.975, 6.806, 8.954], [9.499, 1.144, 11.901], [2.662, 9.94, 16.235], [0.934, 4.253, 5.938], [2.814, 4.185, 11.597], [4.21, 3.451, 8.73], [7.136, 1.118, 9.621], [6.946, 1.2, 12.515], [1.056, 9.279, 9.038], [4.899, 8.869, 13.182], [0.987, 2.714, 5.316], [4.877, 3.52, 10.153], [1.383, 4.032, 7.467], [1.86, 5.415, 5.305], [4.829, 0.07, 7.592], [1.067, 2.893, 9.993], [7.774, 2.453, 10.364], [2.594, 0.757, 6.389], [7.766, 3.491, 6.384], [8.482, 3.182, 13.019], [0.278, 0.039, 5.509], [2.464, 6.873, 5.775], [5.165, 5.36, 11.867], [0.528, 1.597, 7.698], [0.338, 6.844, 10.472], [1.073, 1.298, 6.168], [1.03, 7.725, 16.946], [6.177, 2.971, 15.022], [7.041, 1.96, 19.22], [3.094, 8.999, 23.13], [1.624, 9.002, 21.736], [8.073, 7.05, 19.821], [9.595, 9.01, 21.529], [3.096, 1.997, 23.129], [8.594, 5.109, 19.707], [9.004, 2.732, 18.576], [9.829, 5.082, 15.414], [1.948, 0.25, 23.55], [6.217, 5.976, 17.915], [3.095, 5.495, 23.127], [11.012, 3.748, 22.014], [2.949, 3.424, 19.591], [8.349, 5.501, 23.114], [4.393, 7.248, 23.499], [5.758, 7.25, 22.024], [3.244, 1.466, 19.631], [4.392, 0.248, 23.505], [5.286, 0.884, 19.577], [0.475, 4.085, 12.496], [0.857, 2.846, 15.351], [9.595, 2.0, 21.532], [0.732, 7.063, 19.931], [1.627, 5.498, 21.731], [5.756, 0.249, 22.026], [1.917, 5.134, 19.449], [0.979, 0.335, 14.602], [10.709, 4.18, 19.88], [2.826, 6.761, 18.546], [4.341, 9.003, 21.544], [0.677, 1.669, 17.479], [9.993, 7.761, 14.671], [3.511, 1.564, 17.563], [3.142, 9.729, 18.902], [6.87, 9.001, 21.73], [5.759, 3.749, 22.023], [10.228, 3.609, 17.012], [7.033, 3.809, 19.999], [6.873, 1.998, 21.737], [1.164, 0.53, 19.914], [11.014, 7.25, 22.012], [4.432, 9.84, 17.377], [9.646, 7.253, 23.482], [7.202, 0.248, 23.548], [8.348, 9.001, 23.115], [9.598, 5.502, 21.529], [2.804, 6.156, 16.561], [1.948, 3.75, 23.55], [9.644, 0.252, 23.492], [4.344, 1.996, 21.543], [3.416, 2.102, 15.091], [1.493, 8.486, 18.803], [4.366, 7.786, 16.559], [8.35, 1.998, 23.12], [11.01, 0.252, 22.017], [4.393, 3.745, 23.499], [8.076, 8.874, 19.093], [9.964, 0.924, 18.952], [6.873, 5.501, 21.729], [7.203, 3.753, 23.545], [1.951, 7.247, 23.545], [4.111, 4.608, 16.349], [9.643, 3.751, 23.485], [9.683, 6.9, 16.476], [4.344, 5.496, 21.543], [10.648, 5.816, 13.561], [1.626, 2.001, 21.734], [7.204, 7.252, 23.543], [8.161, 0.312, 19.894], [6.295, 7.304, 16.833], [1.973, 1.307, 15.959], [7.39, 6.499, 15.444], [8.068, 7.991, 13.576], [4.778, 2.866, 16.259], [8.072, 0.619, 17.482], [8.238, 8.05, 17.208], [1.46, 4.817, 17.442], [1.808, 6.36, 14.835], [9.268, 5.349, 17.835], [7.376, 1.23, 15.897], [10.066, 9.371, 18.604], [3.436, 8.469, 13.684], [6.125, 8.72, 14.232], [1.668, 8.698, 14.714], [9.987, 1.825, 14.06], [9.089, 9.049, 12.109], [7.808, 4.537, 14.568], [8.432, 0.373, 14.704], [5.578, 0.551, 16.131], [6.147, 2.659, 17.576], [6.144, 8.907, 18.166], [8.707, 2.79, 15.772], [8.661, 5.949, 13.165]]}, "run_times": ["melt and quench of 2 cells with the learned potential PET-MAD, 64 runs (168 atoms): 2,389 to 7,216 s each on 4 vCPUs (AMD EPYC, Intel Xeon).", "r²SCAN relaxation, 128 runs (168 atoms): 129 to 948 s each on 16 vCPUs (AMD EPYC, Intel Xeon).", "HSE06 single point, 4 runs (168 atoms): 418 to 875 s each on 16 vCPUs (AMD EPYC, Intel Xeon)."]}